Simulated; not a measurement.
{"fragment": "CH3CH2CH", "formula": "C3H6", "face": "Pt(111)", "about": "Part of a network of reactions for the thermal atomic layer deposition of Pt on itself. The slab was cut from the crystal at rev-vdW-DF2's lattice (a = 3.954 Å), and is 6.8 Å thick, with its lowest 50% of atoms held. In rev-vdW-DF2's tests of this slab with Cl, CO and an adatom, a finer k-mesh than the energies' moved an energy of adsorption by up to 0.02 eV (1.5%), a wider cell (where the site was the same) by 0.03 eV (1.7%), and more held layers by 0.04 eV (2.7%), where the percentages are of those energies' mean size.", "method": "Plane-wave PAW DFT. rev-vdW-DF2 made the structures and vibrations, from starts that learned potentials proposed, and r²SCAN+rVV10, optB88-vdW and RPBE are single points on those structures. optB88-vdW is close kin to rev-vdW-DF2, so their agreement shows little, and RPBE has no dispersion, so it binds large fragments too weakly. A star marks what is adsorbed. Each fragment is alone in its cell on a clean face, where a film that grows is crowded and rough. Energies are electronic, with no zero-point energy unless they say so. The slab is Pt76, with its lowest 38 atoms held, in a cell of 1.29 nm² by 25 Å, with a dipole correction. Its k-mesh is 2×2 shifted for structures and 3×3 shifted for energies, which are extrapolated from a Gaussian smearing of 0.2 eV. Each energy had a search for lower electronic states. rev-vdW-DF2's also tested for a magnet, and the other methods have spin only where it found one. Free molecules and solids were relaxed in rev-vdW-DF2 too, in cells and meshes of their own, and each method has one cutoff for them and the slab. Atoms count as bonded within 1.22 times the sum of their covalent radii plus 0.1 Å, and hollows of different stacking aren't told apart. Wavenumbers are with the slab held still, so by the reduced mass the stretch of a bond to one of its atoms is too low, by up to about half where that atom is much the lighter.", "search": "The learned potential PET-MAD relaxed 112 starts, which were made by docking it at random sites. It then tried 64 changes to the lowest. Another learned potential relaxed 144 more starts. DFT relaxed 4 of the proposed structures.", "known_errors": ["Against 9 binding energies of H, O and small molecules on Ru, Rh and Ir, derived from measurements, the mean absolute error was 0.33 eV (29% of the mean size) in rev-vdW-DF2, 0.49 (43%) in r²SCAN+rVV10, 0.33 (29%) in optB88-vdW and 0.29 (25%) in RPBE. In rev-vdW-DF2, all of them were too strong. RPBE's error is mostly that of NH₃ and two alkanes, which it binds too weakly or not at all. In rev-vdW-DF2, 7 differences between them of over 0.2 eV (0.61 on average) were 25% off, and 100% had the right sign. So rev-vdW-DF2 missed our pass mark (0.2 eV and 25%, with differences under 50% off and 85% right in sign). Trends between faces are barely tested. No measured case had a halogen, a precursor or a large ligand, or was on Mo or a compound.", "A random 75 early fragments were searched again, about three times as hard and from another seed. In rev-vdW-DF2 that found a state over 0.1 eV lower (3% of a mean formation energy) in 6 of them, by at most 0.8 eV. The larger ones among them had had about 50 to 65 starts on PET-MAD, where later ones have 112."], "formation_energy_eV": {"reaction": "3 CH4(g) → CH3CH2CH* + 3 H2(g)", "rev-vdW-DF2": 1.65, "r²SCAN+rVV10": 1.71, "optB88-vdW": 1.65, "RPBE": 2.74, "range": "1.09 eV, 56% of their mean size (0.06 eV without RPBE)", "signs": "agree"}, "in_rev-vdW-DF2": {"bonded": "C to 2 Pt", "bonds_to_the_slab_Å": {"C1–Pt(s)": [2.06, 2.06]}, "own_bonds_Å": {"C1–H2": 1.1, "C1–C3": 1.5, "C3–H4": 1.11, "C3–H5": 1.12, "C3–C6": 1.53, "C6–H7": 1.1, "C6–H8": 1.1, "C6–H9": 1.1}, "bader_charge_e": 0.04, "bader_charges_e": {"C1": -0.14, "H2": 0.05, "C3": 0.05, "H4": 0.03, "H5": 0.01, "C6": 0.03, "H7": 0.01, "H8": 0.01, "H9": 0.0}, "work_function_eV": {"clean": 5.95, "with_it": 5.39}, "d_band_centre_of_the_bonded_atoms_when_clean_eV": -2.18, "largest_move_of_a_slab_atom_Å": 0.18, "wavenumbers_cm-1": "56 87 135 209 238 287 432 562 756 809 896 979 1013 1054 1186 1223 1264 1352 1375 1434 1441 2725 2904 2914 2937 3004 3017", "poses_and_their_eV_above_it_on_the_structures_mesh": [["C to 2 Pt", 0.0], ["C to 3 Pt; H to 1 Pt", 0.16], ["C to 2 Pt", 0.16]], "structure_Å": "C1 0.00 0.00 1.71; H2 0.40 0.89 2.21; C3 -0.43 -1.04 2.70; H4 -1.23 -0.59 3.33; H5 -0.91 -1.92 2.20; C6 0.73 -1.53 3.58; H7 1.48 -2.04 2.96; H8 0.36 -2.22 4.35; H9 1.22 -0.68 4.08; Pt(s) -1.26 0.57 0.18; Pt(s) 1.27 -0.52 0.17"}, "run_times": ["a search for a fragment's poses with the learned potential PET-MAD (85 atoms): 783 s on 16 vCPUs (Intel Xeon).", "relaxations with a learned potential, and not DFT (85 atoms): 20 s on one shared H100.", "rev-vdW-DF2 relaxation of a slab, 5 runs (76 to 85 atoms): 85 to 746 s each on 16 vCPUs (AMD EPYC, Intel Xeon).", "rev-vdW-DF2 single point on a slab, with a search for lower electronic states, 3 runs (76 to 85 atoms): 26 to 610 s each on 16 vCPUs (AMD EPYC).", "r²SCAN+rVV10 single point on a slab, with a search for lower electronic states, 2 runs (76 to 85 atoms): 201 to 243 s each on 16 vCPUs (AMD EPYC).", "optB88-vdW single point on a slab, with a search for lower electronic states, 2 runs (76 to 85 atoms): 106 to 168 s each on 16 vCPUs (AMD EPYC, Intel Xeon).", "RPBE single point on a slab, with a search for lower electronic states, 2 runs (76 to 85 atoms): 65 to 88 s each on 16 vCPUs (AMD EPYC, Intel Xeon).", "rev-vdW-DF2 force constants of an adsorbate by finite differences in the DFT code, 2 runs (85 atoms): 714 to 1,300 s each on 16 vCPUs (AMD EPYC, Intel Xeon)."]}